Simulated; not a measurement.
{"formula": "KBS2", "space_group": "R-3c", "property": "band gap under pressure", "method": {"name": "r²SCAN, from cells of slightly less and more volume with the shape and atoms relaxed, at 0 K", "program": "dft", "known_error": "In our tests of r²SCAN on nine mostly stiff crystals without moments, the gap's dE/d ln V was on average 1.0 eV from the measured one and its dE/dP 7 meV per GPa, though a soft crystal's error per GPa can be many times that."}, "notes": ["The remaining notes are on the crystal's structure and ground state.", "The gap in r²SCAN is typically 20 to 30% too narrow, by our tests."], "structure": {"cell": {"a": 15.622, "c": 8.484}, "sites": [["K", "18e", 0.4509, 0, 0.25], ["B", "18e", 0.1152, 0, 0.25], ["S", "18e", 0.2285, 0, 0.25], ["S", "18e", 0.8806, 0, 0.25]], "relaxed_in": "r²SCAN", "starting_structure": "a measured one from the Crystallography Open Database"}, "values": {"gap_slope_with_pressure_meV_per_GPa": -65.9, "gap_slope_with_log_volume_eV": 1.1, "least_direct_gap_slope_with_log_volume_eV": 1.1, "hydrostatic_bulk_modulus_GPa": 16.7}, "ground_state": {"method": "r²SCAN", "program": "dft", "energy_above_hull_meV_per_atom": 0, "band_gap_eV": 3.06, "magnetic_order": "none"}, "notes_on_the_results": {"notes": ["With 2% less and more volume (steps of 0.02 in ln V), and the shape and atoms relaxed, the pressure changes by +0.35 and −0.31 GPa, which is a bulk modulus of 16.7 GPa. Each 1% of volume changes a by 0.17% and c by 0.66%.", "The r²SCAN gap changes by −22 meV when squeezed and by +22 meV when stretched, so dE/d ln V is 1.10 eV and dE/dP is −65.9 meV per GPa.", "The gap stays direct, so the least direct gap has nearly the same slope."]}, "run_times": {"this_property": ["r²SCAN relaxation in a fixed cell, 5 runs (24 atoms, 80 k-points): from 10 s (1 step) to 20 s (3 steps) on 16 vCPUs (AMD EPYC), summing to 77 s.", "r²SCAN single point with band energies, 3 runs (24 atoms, 3×3×3 k-mesh, bands at 12 k-points): 8 to 11 s each on 16 vCPUs (AMD EPYC), summing to 27 s.", "Together these used 28 vCPU-minutes."]}}